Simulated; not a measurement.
{"formula": "BaSeCl", "space_group": "Immm", "property": "Bader charges", "method": {"name": "r²SCAN+rVV10, with Bader's analysis of the density", "program": "our DFT code", "known_error": "In our tests on over 100 crystals, our DFT code's and VASP's mean charges of an element differed by 0.01 e in the median, and by about 0.3 e at most, in perchlorates, where our DFT code's match a calculation with all the electrons."}, "notes": ["A Bader charge is not an oxidation state: in a salt it's usually smaller, and in an alloy it also counts how the atoms share the space.", "Our own script averages the atoms' charges, and gives any maximum of the density on a bond between two like atoms of a non-metal or metalloid to those atoms.", "The remaining notes are on the crystal's structure and ground state.", "The gap in r²SCAN+rVV10 is typically 20 to 30% too narrow, by our tests."], "structure": {"cell": {"a": 4.596, "b": 5.783, "c": 15.043}, "sites": [["Ba", "4i", 0, 0, 0.3599], ["Se", "4g", 0, 0.2919, 0], ["Cl", "4j", 0.5, 0, 0.2197]], "relaxed_in": "r²SCAN+rVV10", "starting_structure": "a calculated one from the Alexandria database"}, "values": {"mean_charges_e": {"Ba": 1.53, "Se": -0.72, "Cl": -0.81}, "mean_basin_volumes_Å3": {"Ba": 26.6, "Se": 38.7, "Cl": 34.4}}, "ground_state": {"method": "r²SCAN+rVV10", "program": "our DFT code", "energy_above_hull_meV_per_atom": 26, "magnetic_order": "none"}, "run_times": {"this_property": ["Our DFT code, r²SCAN+rVV10 single point with Bader charges (6 atoms, 200 k-points): 22 s on 4 vCPUs (Intel Xeon)."]}}